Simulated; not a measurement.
{"formula": "Nd2MoO6", "space_group": "I4_1/acd", "property": "lattice thermal conductivity", "of": {"temperature_K": 300}, "method": {"name": "the phonons' Boltzmann equation with three-phonon, four-phonon and isotope scattering, and wave-like tunnelling between branches, on forces from r²SCAN", "program": "Our DFT code, phono3py 4.13 and FourPhonon 1.3, with our own scripts for the force constants", "known_error": "In our test of r²SCAN near 300 K on 44 crystals that are bonded in three dimensions, it lay typically 13% above single crystals' measured values and 50% above polycrystals', and one in ten was off by a factor of 2."}, "notes": ["The crystal is taken as perfectly ordered, and any mixing of its elements on one kind of site, as in a solid solution, would usually lower the conductivity, and greatly if their masses differ widely.", "The conductivity is a mean over directions, for the perfect lattice as it is at 0 K, whether or not that survives to this temperature.", "The force constants were fitted to the forces in 40 randomly displaced supercells, with Born charges found by perturbation theory in our DFT code with r²SCAN.", "The strongest bonds set the cubic forces' share, which says little of a loosely held atom.", "The carriers' medians are weighted by the heat that each mode carries, and that of the free path needn't be the product of the other two. These medians follow whichever modes still carry the heat, so more scattering can raise them.", "Branches are counted from the lowest at each wavevector.", "The phonons' mesh has 150 wavevectors, and a listed mode's share of the heat is that of all its equivalent wavevectors together. The modes nearest Γ also stand for the longer waves that the mesh misses, so their shares, and those of the lowest frequencies, depend on the mesh.", "Tunnelling between branches is in the conductivity, and is left out of the shares of the heat and of the medians.", "The 4f levels of Nd, which scatter phonons and hold heat in a real crystal, are left out.", "An element's sites are numbered in the order in which the structure lists them.", "Wavevectors q are in the reciprocal axes of the conventional cell.", "Our tests of these vibrations against measurement had no crystal with a partly filled 4f shell in the core.", "The remaining notes are on the crystal's structure and ground state.", "Nd is calculated as trivalent, with its 4f electrons held in the core, so their moment and levels are left out. Its PAW file is pslibrary's, regenerated with an added f projector that was set by agreement with VASP.", "The gap in r²SCAN is usually too narrow, but the 4f levels that are left out, above all Pr's and Tb's, can really lie inside a wide gap, and make the real one narrower still."], "structure": {"origin_choice": 2, "cell": {"a": 5.693, "c": 31.704}, "sites": [["Nd", "16d", 0, 0.25, 0.0381], ["Mo", "8a", 0, 0.25, 0.375], ["O", "16e", 0.2439, 0, 0.25], ["O", "32g", 0.1688, 0.0783, 0.8391]], "relaxed_in": "r²SCAN", "starting_structure": "a calculated one from the Materials Project"}, "values": {"conductivity_W_per_m_K": 3.1, "conductivity_by_axis_W_per_m_K": {"a": 3.5, "b": 3.5, "c": 2.5}, "isotopically_pure_conductivity_W_per_m_K": 3.2, "conductivity_in_100_nm_grains_W_per_m_K": 2.7, "conductivity_by_axis_within_one_100_nm_grain_W_per_m_K": {"a": 3.2, "b": 3.2, "c": 1.7}, "frequency_below_which_heat_is_carried_in_100_nm_grains_cm-1": {"50%": 94, "90%": 449}, "percent_of_heat_by_the_lowest_three_branches_in_100_nm_grains": 26, "lattice_thermal_diffusivity_mm2_per_s": 1.4, "isochoric_heat_capacity_MJ_per_m3_K": 2.25, "heat_carriers": {"median_free_path_nm": 7.4, "median_speed_km_per_s": 2.6, "median_lifetime_ps": 3.6, "percent_of_heat_capacity_that_carries_half_the_heat": 2.3}, "frequency_below_which_heat_is_carried_cm-1": {"50%": 74, "90%": 434}, "percent_of_heat_by_frequency_cm-1": {"0 to 100": 61, "100 to 200": 12, "200 to 300": 4, "300 to 400": 9, "400 to 500": 9, "500 to 600": 3, "over 600": 3}, "percent_of_heat_by_branch": {"1": 12, "2": 10, "3": 11, "4": 6, "5": 10, "6": 2, "7 to 108": 48}, "modes_that_carry_the_most_heat": [{"branch": 3, "at": "q = (0, 0, 1/3)", "equivalent_wavevectors": 2, "frequency_cm-1": 21, "speed_km_per_s": 5.8, "lifetime_ps": 150, "percent_of_heat": 8.9}, {"branch": 5, "at": "q = (1/5, 0, 1/3)", "equivalent_wavevectors": 8, "frequency_cm-1": 61, "speed_km_per_s": 4.2, "lifetime_ps": 6.5, "percent_of_heat": 4.1}, {"branch": 1, "at": "q = (1/5, 0, 1/3)", "equivalent_wavevectors": 8, "frequency_cm-1": 32, "speed_km_per_s": 2.6, "lifetime_ps": 14, "percent_of_heat": 3.5}, {"branch": 4, "at": "q = (1/5, 0, 0)", "equivalent_wavevectors": 4, "frequency_cm-1": 59, "speed_km_per_s": 4.3, "lifetime_ps": 7.4, "percent_of_heat": 2.8}, {"branch": 1, "at": "q = (1/5, 0, 0)", "equivalent_wavevectors": 4, "frequency_cm-1": 30, "speed_km_per_s": 2.5, "lifetime_ps": 16, "percent_of_heat": 2.1}, {"branch": 1, "at": "q = (1/5, 0, 2/3)", "equivalent_wavevectors": 8, "frequency_cm-1": 36, "speed_km_per_s": 2.7, "lifetime_ps": 10, "percent_of_heat": 2.1}, {"branch": 5, "at": "q = (0, 0, 2/3)", "equivalent_wavevectors": 2, "frequency_cm-1": 41, "speed_km_per_s": 5.7, "lifetime_ps": 26, "percent_of_heat": 2.1}, {"branch": 2, "at": "q = (1/5, 0, 1/3)", "equivalent_wavevectors": 8, "frequency_cm-1": 34, "speed_km_per_s": 2.6, "lifetime_ps": 8.2, "percent_of_heat": 2.0}], "heat_capacity_weighted_anharmonic_linewidth_percent_of_frequency": 3.0, "cubic_forces_at_classical_thermal_displacements_percent_of_harmonic": 14, "four_phonon_percent_of_heat_carrying_phonons_scattering": 6, "tunnelling_percent_of_conductivity": 18}, "ground_state": {"method": "r²SCAN", "program": "our DFT code", "energy_above_hull_meV_per_atom": 0, "magnetic_order_without_4f_moments": "none"}, "notes_on_the_results": {"notes": ["The conductivity would be 6% higher without four-phonon scattering, and 2% higher in the relaxation-time approximation.", "Our own correction for the longest sound waves, which phono3py's mesh samples poorly, has taken 7% off the conductivity.", "The grains' walls are taken to scatter every phonon. The conductivity in grains includes 0.56 W/(m K) of tunnelling, which was calculated again with the walls' scattering added to the modes' widths. The values by axis within one grain include tunnelling.", "Tunnelling isn't calculated again for the mean values without four-phonon scattering and with one isotope of each element, but is held at 0.57 W/(m K).", "By the fitted force constants, the lowest optical mode at Γ is 47 cm⁻¹, moving the atoms mostly perpendicular to c, with 80% of its kinetic energy on Nd and 12% on O; and the lowest mode of the waves that double the cell, at the zone-boundary point q = (0, 0, 1), is 28 cm⁻¹, moving the atoms mostly perpendicular to c, with 62% of its kinetic energy on Nd, 19% on O (13% on O2) and 19% on Mo. Under 40 cm⁻¹ the fit can be off by tens of cm⁻¹, and can hide a weak instability. A mode can be low because its atoms are heavy, so these shares needn't show which atom is held most loosely.", "A separate calculation of its harmonic spectrum, by frozen waves, found no imaginary mode at its own wavevectors."]}, "run_times": {"this_property": ["Drawing of randomly displaced supercells: 3 s on 4 vCPUs (AMD EPYC).", "Our DFT code, r²SCAN single point, 44 runs: from 12 s (108 atoms, 2 k-points) to 57 s (144 atoms, 6 k-points) on 16 vCPUs, summing to 22 min.", "Our DFT code, r²SCAN DFPT permittivity and Born charges with their ground state (36 atoms, 25 k-points): 4.1 min on 16 vCPUs (AMD EPYC).", "phono3py and FourPhonon, phonon Boltzmann transport with three-phonon scattering and randomly sampled four-phonon processes, after a fit of force constants to given forces (36 atoms, 150 three-phonon q-points): 5.7 min on 16 vCPUs (AMD EPYC).", "Together these used 8.5 vCPU-hours."]}}